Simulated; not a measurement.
{"formula": "FrPuSbO6", "space_group": "C2/m", "property": "magnetic ground state among collinear orders", "method": {"name": "r²SCAN", "program": "dft", "known_error": "On compounds of Ce, Yb and the actinides in our tests, it told rightly whether a magnet has a net moment or is an antiferromagnet in 29 of 41, and gave moments to 30 of 43 that have no magnetic order."}, "notes": ["The moments are spins alone, and a site's is that within a sphere whose radius is about 0.4 of its atom's shortest bond.", "A label such as Pu2 counts that element's sites, in the structure's order.", "The values with spin–orbit coupling rest on a further run, with no atom moved and the spins started along c. All the others leave it out. A small change in an actinide's spin doesn't show that the coupling matters little.", "Nearly all the compounds of Fr from which the hull is built are copies of like elements' compounds, so a missing competing phase is likelier than usual.", "A partly filled 5f shell has several states in r²SCAN, and a calculation can end in one that is up to 0.1 eV per atom above the lowest, with another gap and another ranking of the magnetic orders. An order of the 5f electrons can distort a crystal far more here than it really does: in our tests it strained a cubic one by 3.5%.", "The moments on plutonium are the spins alone, without the orbital moment, which opposes the spin and is usually as large or larger. The real moments on plutonium, and their order, may be quite different, or they may vanish.", "r²SCAN puts the filled 5f levels of plutonium too high and the empty ones too low, so the real gap may be much wider than r²SCAN's, as it was by 1.5 to 2 eV in our tests of three dioxides."], "caution": "Some of these results are doubtful; see the notes after them.", "structure": {"cell": {"a": 13.303, "b": 7.317, "c": 7.824, "beta": 125.83}, "sites": [["Fr", "4i", 0.3819, 0, 0.6265], ["Pu", "2a", 0, 0, 0], ["Pu", "2c", 0, 0, 0.5], ["Sb", "4e", 0.25, 0.25, 0], ["O", "4i", 0.0685, 0, 0.3357], ["O", "4i", 0.3162, 0, 0.0638], ["O", "8j", 0.121, 0.1907, 0.0528], ["O", "8j", 0.1318, 0.1996, 0.6983]], "relaxed_in": "r²SCAN", "starting_structure": "a guess, made by putting other elements into another crystal's structure, with its cell estimated from like compounds, by learned potentials and a fit to DFT's volumes"}, "values": {"magnetic_order": "ferromagnetic", "kind_of_order_is_decided_in_this_method": false, "net_moment_μB_per_formula_unit": 2.0, "magnetisation_T": 0.15, "site_moments_μB": {"Pu2": 2.0, "Pu1": 1.97, "O1": -0.1, "O4": -0.05, "O3": -0.09}, "with_spin_orbit": {"sizes_of_spin_moments_μB": {"Pu": 1.79}, "net_spin_moment_μB_per_formula_unit": 1.87}, "without_it_on_the_same_k_points": {"sizes_of_spin_moments_μB": {"Pu": 1.98}, "net_spin_moment_μB_per_formula_unit": 2.0}, "list_of_orders_from_another_structure_or_filling": [{"order": "spins opposed in all of the Pu–Pu pairs at 3.91 Å, all at 6.50 Å and none at 7.30 Å", "energy_meV_per_magnetic_atom": -9.8}, {"order": "spins opposed in all of the Pu–Pu pairs at 3.91 Å, half at 6.50 Å and all at 7.30 Å", "energy_meV_per_magnetic_atom": -8.5}, {"order": "spins opposed in all of the Pu–Pu pairs at 3.91 Å, none at 6.50 Å and none at 7.30 Å", "energy_meV_per_magnetic_atom": -8.1}, {"order": "spins opposed in half of the Pu–Pu pairs at 3.91 Å, half at 6.50 Å and all at 7.30 Å", "energy_meV_per_magnetic_atom": -4.2}, {"order": "parallel spins", "energy_meV_per_magnetic_atom": 0}]}, "ground_state": {"method": "r²SCAN", "program": "dft", "energy_above_hull_meV_per_atom": 20}, "notes_on_the_results": {"notes": ["By their coarse meshes of k-points, the list's energies can be several meV off.", "The runs in the list of orders had another structure, spin state or filling of the orbitals than the ground state, so their energies don't measure the coupling of its spins.", "The crystal's relaxation began in space group Imma with 18 atoms in the primitive cell, and didn't keep that symmetry.", "The magnetic order is undecided, since an order that lay near or below parallel spins in rougher runs has no final run on this structure. The values are for the lowest that has one.", "This is the lowest state found from nine collinear starts. The list's distances and energies, per Pu, are from rougher runs with fewer k-points, on the structure to which parallel spins first relaxed. With the two compared states relaxed and with the full k-points, the best other state (spins opposed in half of the pairs at 3.91 Å, half at 6.50 Å and none at 7.30 Å) lies 1.9 meV per Pu higher. The list leaves out further states, from −0.9 up. In the list, the state at 0 is a metal.", "Parallel spins gain 47 meV per Pu by a distortion that changes the crystal's symmetry, to which an opposed order led. Much of that gain may come from another filling of the f orbitals, and not from the atoms' moves.", "Another order, which lay 8.5 meV per Pu below parallel spins in the rougher runs, has no final run on this state's structure. So their lead may be smaller."]}}